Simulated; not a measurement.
{"formula": "Na2Sm2PaS6", "space_group": "C2/m", "property": "relaxed structure and formation energy", "method": {"name": "r²SCAN+rVV10", "program": "our DFT code", "known_error": "On compounds of Pa to Cm in our tests, with or without rVV10, it missed over 50 measured formation enthalpies by 0.07 to 0.08 eV per atom and 147 volumes by 2.2% on average. Its competing phases and elements may have used any of our builds. Put on one zero, their energies agreed within 0.13 meV per atom in nine of ten, but about one magnetic run in fifty ended in another state."}, "notes": ["A learned potential took the relaxation's first steps, and DFT finished it. No distortion of lower symmetry was looked for, except any that an order of spins or orbitals brings, so the crystal may be unstable against one.", "The values with spin–orbit coupling rest on a further run, with no atom moved and the spins started along c. All the others leave it out. With Pa to Cm we haven't tested the coupling's effect on the formation energy against measurement, and it can differ much between functionals and between programs.", "The hull is built from a list of measured and predicted phases of these elements, in the same method. Most of those were relaxed by a learned potential and then loosely by DFT, which in a few left the potential's cell as it was.", "A label such as S1 counts that element's sites, in the structure's order.", "Our list of phases has no other structure of this formula, so none was compared.", "Few compounds of Pa have been made, so a missing competing phase is likelier than usual.", "Sm is calculated as trivalent, with its 4f electrons held in the core, so their moment and levels are left out. Its PAW file is pslibrary's, regenerated with an added f projector that was set by agreement with VASP.", "Holding 4f in the core leaves false steps in formation energy from one lanthanide to the next. The energy above the hull mostly cancels these steps. A frozen 4f shell overstates the lanthanides' contraction. In our r²SCAN tests against measured cells, insulators' volumes were typically 2% too large with Pr or Nd and 1 to 2% too small with Dy to Tm, against 0.5% too large with Y, La or Lu. Sm's empty 4f level may really lie below the conduction band, and narrow the gap.", "A partly filled 5f shell has several states in r²SCAN, and a calculation can end in one that is up to 0.1 eV per atom above the lowest, with another gap and another ranking of the magnetic orders.", "The moments on protactinium are the spins alone, without the orbital moment, which opposes the spin and is usually as large or larger. The real moments on protactinium, and their order, may be quite different, or they may vanish.", "Protactinium has no stable isotope, so this crystal is radioactive.", "In our tests on compounds of Th, Pa and U, spin–orbit coupling's change in the formation energy was up to 0.08 eV per atom more positive in VASP than in our DFT code.", "Its values with spin–orbit coupling are our DFT code's without it, plus the changes that VASP finds in r²SCAN, since our DFT code can't add it with our PAW files that hold 4f electrons in the core.", "r²SCAN+rVV10 can choose the wrong magnetic order, or give one to a crystal that really has none."], "caution": "Some of these results are doubtful; see the notes after them.", "values": {"formation_energy_eV_per_atom": -2.024, "energy_above_hull_meV_per_atom": 43, "band_gap_eV": 0.49, "gap_is_direct": false, "least_direct_gap_eV": 0.52, "density_g_per_cm3": 4.58, "volume_Å3_per_atom": 25.39, "magnetic_order_without_4f_moments": "ferromagnetic", "kind_of_order_is_decided_in_this_method": false, "net_moment_without_4f_moments_μB_per_formula_unit": 1.0, "formation_energy_with_spin_orbit_eV_per_atom": -2.01, "band_gap_with_spin_orbit_eV": 0.42, "dimensions_of_bonding": 3, "is_polar": false, "nearest_neighbours_Å": {"Pa–S": 2.72, "Sm–S": 2.79, "Na–S": 2.91}, "neighbours": {"Na": "6 S (2 at 2.91, 2 at 2.92 and 2 at 2.94 Å) [NaS₆ octahedron, angles 85 to 94°]", "Sm": "6 S (2 at 2.79, 2 at 2.80 and 2 at 2.82 Å) [SmS₆ octahedron, angles 85 to 96°]", "Pa": "6 S (2 at 2.72 and 4 at 2.75 Å) [PaS₆ octahedron, angles 86 to 94°]", "S1": "1 Pa at 2.72 Å, 2 Sm at 2.80 Å and 2 Na at 2.92 Å", "S2": "1 Pa at 2.75 Å, 2 Sm at 2.79 and 2.82 Å and 2 Na at 2.91 and 2.94 Å"}, "lowest_mixture_of_other_formulas": [{"formula": "NaSmS2", "space_group": "R-3m", "share_of_atoms": 0.364, "formation_energy_eV_per_atom": -2.118, "structure_is_from": "the Materials Project"}, {"formula": "Sm2PaS5", "space_group": "Pnma", "share_of_atoms": 0.364, "formation_energy_eV_per_atom": -2.261, "structure_is_by_analogy": true}, {"formula": "Na2PaS3", "space_group": "C2/m", "share_of_atoms": 0.273, "formation_energy_eV_per_atom": -1.742, "structure_is_by_analogy": true}], "energy_above_that_mixture_meV_per_atom": 43}, "structure": {"cell": {"a": 7.044, "b": 12.135, "c": 6.942, "beta": 109.72}, "sites": [["Na", "4g", 0, 0.1693, 0], ["Sm", "4h", 0, 0.335, 0.5], ["Pa", "2c", 0, 0, 0.5], ["S", "4i", 0.2452, 0, 0.2702], ["S", "8j", 0.2373, 0.1653, 0.7291]], "relaxed_in": "r²SCAN+rVV10", "before_relaxation": {"source": "a calculated one from the Alexandria database", "space_group": "C2/m", "cell": {"a": 7.069, "b": 12.146, "c": 7.12, "beta": 109.18}, "sites": [["Na", "4g", 0, 0.1688, 0], ["Sm", "4h", 0, 0.3347, 0.5], ["Pa", "2c", 0, 0, 0.5], ["S", "4i", 0.2441, 0, 0.2766], ["S", "8j", 0.2338, 0.1639, 0.7235]]}}, "notes_on_the_results": {"notes": ["Through its 6 S, Na shares edges with 3 Na, 4 Sm and 2 Pa, and corners with 4 Sm and 2 Pa. Through its 6 S, Sm shares edges with 4 Na, 3 Sm and 3 Pa, and corners with 4 Na. Through its 6 S, Pa shares edges with 4 Na and 6 Sm, and corners with 4 Na.", "The formation energy is relative to bcc Na, rhombohedral Sm, tetragonal Pa and orthorhombic S₈.", "The magnetic order is undecided, since the lowest states are too close to rank with confidence.", "The band gap is indirect, from Γ to the zone-boundary point k = (0, 1, 0). Both edges of the gap belong to the majority spin. The least direct gap within one spin lies at the zone-boundary point k = (0, 1, 0). r²SCAN puts the filled 5f levels of protactinium too high and the empty ones too low, so the real gap may be much wider than r²SCAN's. Here k is in the reciprocal axes of the conventional cell.", "In VASP's r²SCAN, the gap with spin–orbit coupling is 0.50 eV, against 0.57 eV without it. Spin–orbit coupling changes the gap by at most a third, and on average narrows the direct gaps by under a third of the least one, so the bands are taken not to be inverted by it. Its band edges weren't searched for again with spin–orbit coupling, so its gap with that may be too wide."]}, "run_times": {"relaxation_and_ground_state": ["The learned potential PET-OMat, first guess at the structure, which DFT may not use (11 atoms): 8 s on 4 vCPUs (AMD EPYC).", "Our DFT code, r²SCAN+rVV10 single point, 6 runs (11 atoms): from 4 s (36 k-points, light settings) to 10 s (48 k-points, spin-polarised, light settings) on 4 vCPUs (AMD EPYC), summing to 46 s.", "Our DFT code, r²SCAN+rVV10 single point, 10 runs (spin-polarised): from 8 s (11 atoms, 162 k-points) to 22 s (44 atoms, 12 k-points, light settings) on 16 vCPUs, summing to 2.4 min.", "Our DFT code, r²SCAN+rVV10 relaxation (11 atoms, 84 k-points, spin-polarised, 6 steps): 20 s on 16 vCPUs (Intel Xeon).", "Our DFT code, r²SCAN+rVV10 single point with band energies, 2 runs (11 atoms, 162 k-points, spin-polarised): 14 s (bands at 18 k-points) and 39 s (bands at 152 k-points) on 16 vCPUs (Intel Xeon)."]}}